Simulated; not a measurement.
{"formula": "Ca2RuO4", "space_group": "Pbca", "property": "shifts of the vibrations at Γ with pressure", "method": {"name": "harmonic modes at Γ, from force constants by displacements in r²SCAN, in cells with 2% less and more volume, with the shape and atoms relaxed, in the same magnetic order", "program": "The DFT code, with our own scripts for the modes and their slopes", "known_error": "We haven't tested a magnet's slopes against measurement, but in 14 insulators without moments, half of 62 measured slopes, all under 10 cm⁻¹ per GPa, were met within 0.4."}, "notes": ["A Grüneisen parameter is −d ln ν/d ln V, and a slope is that times the frequency over the bulk modulus, both at zero pressure and 0 K.", "In our tests, two codes' Grüneisen parameters differed by up to 0.15 for lines above 170 cm⁻¹, and mostly by up to 0.4 for those from 90 to 150, and none under 90 was compared. For a line near 90 cm⁻¹ that pressure softens fast, they were −5.9 and −4.4.", "Polar modes are taken at their transverse frequencies.", "The remaining notes are on the crystal's structure and ground state.", "r²SCAN can choose the wrong magnetic order, or give one to a crystal that really has none."], "caution": "The crystal's structure or ground state is in some doubt; see the notes after the results.", "values": {"highest_mode_slope_cm-1_per_GPa": 4.5, "highest_mode_gruneisen_parameter": 0.9, "least_gruneisen_parameter_of_modes_from_50_cm-1": -0.8, "modes": [{"frequency_cm-1": 77, "symmetry": "B1u", "allowed_in": "infrared", "gruneisen_parameter": -0.8, "slope_cm-1_per_GPa": -0.5, "kinetic_energy_and_motion": "Ru 51%, O 25%, Ca 24%"}, {"frequency_cm-1": 87, "symmetry": "Au", "allowed_in": "neither Raman nor infrared", "gruneisen_parameter": 0.3, "slope_cm-1_per_GPa": 0.2, "kinetic_energy_and_motion": "Ru 55%, O 24%, Ca 21%"}, {"frequency_cm-1": 133, "symmetry": "Ag", "allowed_in": "Raman", "gruneisen_parameter": 0.9, "slope_cm-1_per_GPa": 0.9, "kinetic_energy_and_motion": "Ca 82%, O 18%"}, {"frequency_cm-1": 133, "symmetry": "B2u", "allowed_in": "infrared", "gruneisen_parameter": 1.9, "slope_cm-1_per_GPa": 1.8, "kinetic_energy_and_motion": "Ca 60%, Ru 27%"}, {"frequency_cm-1": 140, "symmetry": "B1g", "allowed_in": "Raman", "gruneisen_parameter": 0.8, "slope_cm-1_per_GPa": 0.9, "kinetic_energy_and_motion": "Ca 87%"}, {"frequency_cm-1": 141, "symmetry": "Au", "allowed_in": "neither Raman nor infrared", "gruneisen_parameter": 1.3, "slope_cm-1_per_GPa": 1.3, "kinetic_energy_and_motion": "Ca 62%, Ru 26%"}, {"frequency_cm-1": 157, "symmetry": "B2u", "allowed_in": "infrared", "gruneisen_parameter": 1.6, "slope_cm-1_per_GPa": 1.9, "kinetic_energy_and_motion": "Ru 68%, O 24%"}, {"frequency_cm-1": 170, "symmetry": "Au", "allowed_in": "neither Raman nor infrared", "gruneisen_parameter": 1.19, "slope_cm-1_per_GPa": 1.5, "kinetic_energy_and_motion": "Ca 44%, Ru 43%"}, {"frequency_cm-1": 171, "symmetry": "B3u", "allowed_in": "infrared", "gruneisen_parameter": 1.38, "slope_cm-1_per_GPa": 1.7, "kinetic_energy_and_motion": "Ru 48%, Ca 43%"}, {"frequency_cm-1": 179, "symmetry": "B3g", "allowed_in": "Raman", "gruneisen_parameter": 0.56, "slope_cm-1_per_GPa": 0.7, "kinetic_energy_and_motion": "Ca 87%"}, {"frequency_cm-1": 183, "symmetry": "B2g", "allowed_in": "Raman", "gruneisen_parameter": 1.19, "slope_cm-1_per_GPa": 1.6, "kinetic_energy_and_motion": "Ca 93%"}, {"frequency_cm-1": 183, "symmetry": "B1u", "allowed_in": "infrared", "gruneisen_parameter": 1.75, "slope_cm-1_per_GPa": 2.4, "kinetic_energy_and_motion": "Ca 56%, Ru 39%"}, {"frequency_cm-1": 187, "symmetry": "B3u", "allowed_in": "infrared", "gruneisen_parameter": 0.99, "slope_cm-1_per_GPa": 1.4, "kinetic_energy_and_motion": "Ca 68%, Ru 21%"}, {"frequency_cm-1": 194, "symmetry": "Ag", "allowed_in": "Raman", "gruneisen_parameter": 0.71, "slope_cm-1_per_GPa": 1.0, "kinetic_energy_and_motion": "Ca 72%, O 28%"}, {"frequency_cm-1": 207, "symmetry": "B3u", "allowed_in": "infrared", "gruneisen_parameter": 1.01, "slope_cm-1_per_GPa": 1.5, "kinetic_energy_and_motion": "Ru 46%, Ca 44%"}, {"frequency_cm-1": 210, "symmetry": "B3g", "allowed_in": "Raman", "gruneisen_parameter": 0.89, "slope_cm-1_per_GPa": 1.4, "kinetic_energy_and_motion": "O 71%, Ca 29%"}, {"frequency_cm-1": 212, "symmetry": "Ag", "allowed_in": "Raman", "gruneisen_parameter": 0.68, "slope_cm-1_per_GPa": 1.1, "kinetic_energy_and_motion": "O 68%, Ca 32%"}, {"frequency_cm-1": 213, "symmetry": "B2u", "allowed_in": "infrared", "gruneisen_parameter": 1.24, "slope_cm-1_per_GPa": 1.9, "kinetic_energy_and_motion": "Ca 59%, Ru 36%"}, {"frequency_cm-1": 217, "symmetry": "B2g", "allowed_in": "Raman", "gruneisen_parameter": 1.06, "slope_cm-1_per_GPa": 1.7, "kinetic_energy_and_motion": "Ca 93%"}, {"frequency_cm-1": 219, "symmetry": "Au", "allowed_in": "neither Raman nor infrared", "gruneisen_parameter": 1.21, "slope_cm-1_per_GPa": 1.9, "kinetic_energy_and_motion": "Ca 71%, Ru 18%"}, {"frequency_cm-1": 225, "symmetry": "B1u", "allowed_in": "infrared", "gruneisen_parameter": 1.2, "slope_cm-1_per_GPa": 2.0, "kinetic_energy_and_motion": "Ca 60%, Ru 37%"}, {"frequency_cm-1": 232, "symmetry": "B1g", "allowed_in": "Raman", "gruneisen_parameter": 1.45, "slope_cm-1_per_GPa": 2.5, "kinetic_energy_and_motion": "O 59%, Ca 41%"}, {"frequency_cm-1": 238, "symmetry": "B2g", "allowed_in": "Raman", "gruneisen_parameter": 1.22, "slope_cm-1_per_GPa": 2.1, "kinetic_energy_and_motion": "O 75%, Ca 25%"}, {"frequency_cm-1": 241, "symmetry": "B3g", "allowed_in": "Raman", "gruneisen_parameter": 1.28, "slope_cm-1_per_GPa": 2.3, "kinetic_energy_and_motion": "Ca 91%"}, {"frequency_cm-1": 242, "symmetry": "B3u", "allowed_in": "infrared", "gruneisen_parameter": 1.72, "slope_cm-1_per_GPa": 3.1, "kinetic_energy_and_motion": "Ru 46%, Ca 41%"}, {"frequency_cm-1": 250, "symmetry": "B2u", "allowed_in": "infrared", "gruneisen_parameter": 1.56, "slope_cm-1_per_GPa": 2.9, "kinetic_energy_and_motion": "Ca 74%, Ru 19%"}, {"frequency_cm-1": 252, "symmetry": "Au", "allowed_in": "neither Raman nor infrared", "gruneisen_parameter": 1.5, "slope_cm-1_per_GPa": 2.8, "kinetic_energy_and_motion": "Ru 48%, Ca 41%"}, {"frequency_cm-1": 254, "symmetry": "B1u", "allowed_in": "infrared", "gruneisen_parameter": 1.5, "slope_cm-1_per_GPa": 2.8, "kinetic_energy_and_motion": "Ca 59%, O 24%, Ru 17%"}, {"frequency_cm-1": 254, "symmetry": "B2g", "allowed_in": "Raman", "gruneisen_parameter": 0.98, "slope_cm-1_per_GPa": 1.8, "kinetic_energy_and_motion": "Ca 66%, O 34%"}, {"frequency_cm-1": 261, "symmetry": "B1g", "allowed_in": "Raman", "gruneisen_parameter": 1.13, "slope_cm-1_per_GPa": 2.2, "kinetic_energy_and_motion": "Ca 95%"}, {"frequency_cm-1": 268, "symmetry": "Ag", "allowed_in": "Raman", "gruneisen_parameter": 1.41, "slope_cm-1_per_GPa": 2.8, "kinetic_energy_and_motion": "O 63%, Ca 37%"}, {"frequency_cm-1": 270, "symmetry": "B2u", "allowed_in": "infrared", "gruneisen_parameter": 1.46, "slope_cm-1_per_GPa": 2.9, "kinetic_energy_and_motion": "O 48%, Ca 36%, Ru 15%"}, {"frequency_cm-1": 276, "symmetry": "B1g", "allowed_in": "Raman", "gruneisen_parameter": 1.51, "slope_cm-1_per_GPa": 3.1, "kinetic_energy_and_motion": "O 59%, Ca 41%"}, {"frequency_cm-1": 282, "symmetry": "B1u", "allowed_in": "infrared", "gruneisen_parameter": 1.91, "slope_cm-1_per_GPa": 4.0, "kinetic_energy_and_motion": "Ca 38%, Ru 34%, O 28%"}, {"frequency_cm-1": 284, "symmetry": "B3g", "allowed_in": "Raman", "gruneisen_parameter": 1.07, "slope_cm-1_per_GPa": 2.2, "kinetic_energy_and_motion": "Ca 62%, O 38%"}, {"frequency_cm-1": 288, "symmetry": "B3u", "allowed_in": "infrared", "gruneisen_parameter": 1.25, "slope_cm-1_per_GPa": 2.7, "kinetic_energy_and_motion": "O 63%, Ca 21%, Ru 16%"}, {"frequency_cm-1": 290, "symmetry": "B1g", "allowed_in": "Raman", "gruneisen_parameter": 0.81, "slope_cm-1_per_GPa": 1.7, "kinetic_energy_and_motion": "O 70%, Ca 30%"}, {"frequency_cm-1": 297, "symmetry": "Au", "allowed_in": "neither Raman nor infrared", "gruneisen_parameter": 1.68, "slope_cm-1_per_GPa": 3.7, "kinetic_energy_and_motion": "O 42%, Ca 36%, Ru 22%"}, {"frequency_cm-1": 303, "symmetry": "B3g", "allowed_in": "Raman", "gruneisen_parameter": 1.13, "slope_cm-1_per_GPa": 2.5, "kinetic_energy_and_motion": "O 93%"}, {"frequency_cm-1": 308, "symmetry": "B2u", "allowed_in": "infrared", "gruneisen_parameter": 0.99, "slope_cm-1_per_GPa": 2.3, "kinetic_energy_and_motion": "O 59%, Ru 27%"}, {"frequency_cm-1": 309, "symmetry": "B2g", "allowed_in": "Raman", "gruneisen_parameter": 1.16, "slope_cm-1_per_GPa": 2.6, "kinetic_energy_and_motion": "O 87%"}, {"frequency_cm-1": 312, "symmetry": "Ag", "allowed_in": "Raman", "gruneisen_parameter": 1.68, "slope_cm-1_per_GPa": 3.9, "kinetic_energy_and_motion": "Ca 52%, O 48%"}, {"frequency_cm-1": 314, "symmetry": "Au", "allowed_in": "neither Raman nor infrared", "gruneisen_parameter": 0.85, "slope_cm-1_per_GPa": 2.0, "kinetic_energy_and_motion": "O 72%"}, {"frequency_cm-1": 318, "symmetry": "B3u", "allowed_in": "infrared", "gruneisen_parameter": 1.41, "slope_cm-1_per_GPa": 3.3, "kinetic_energy_and_motion": "O 81%, Ru 16%"}, {"frequency_cm-1": 321, "symmetry": "B1u", "allowed_in": "infrared", "gruneisen_parameter": 1.16, "slope_cm-1_per_GPa": 2.8, "kinetic_energy_and_motion": "O 68%, Ca 18%"}, {"frequency_cm-1": 326, "symmetry": "B3u", "allowed_in": "infrared", "gruneisen_parameter": 1.29, "slope_cm-1_per_GPa": 3.1, "kinetic_energy_and_motion": "O 57%, Ca 30%"}, {"frequency_cm-1": 328, "symmetry": "Au", "allowed_in": "neither Raman nor infrared", "gruneisen_parameter": 1.32, "slope_cm-1_per_GPa": 3.2, "kinetic_energy_and_motion": "O 77%, Ru 22%"}, {"frequency_cm-1": 344, "symmetry": "Ag", "allowed_in": "Raman", "gruneisen_parameter": 1.36, "slope_cm-1_per_GPa": 3.5, "kinetic_energy_and_motion": "O 85%, Ca 15%"}, {"frequency_cm-1": 350, "symmetry": "B2u", "allowed_in": "infrared", "gruneisen_parameter": 0.87, "slope_cm-1_per_GPa": 2.2, "kinetic_energy_and_motion": "O 73%, Ru 25%"}, {"frequency_cm-1": 357, "symmetry": "B3g", "allowed_in": "Raman", "gruneisen_parameter": 1.37, "slope_cm-1_per_GPa": 3.6, "kinetic_energy_and_motion": "O 89%"}, {"frequency_cm-1": 373, "symmetry": "B1u", "allowed_in": "infrared", "gruneisen_parameter": 1.06, "slope_cm-1_per_GPa": 2.9, "kinetic_energy_and_motion": "O 81%, Ru 15%"}, {"frequency_cm-1": 383, "symmetry": "Au", "allowed_in": "neither Raman nor infrared", "gruneisen_parameter": 0.92, "slope_cm-1_per_GPa": 2.6, "kinetic_energy_and_motion": "O 77%, Ru 21%"}, {"frequency_cm-1": 388, "symmetry": "B2u", "allowed_in": "infrared", "gruneisen_parameter": 1.52, "slope_cm-1_per_GPa": 4.3, "kinetic_energy_and_motion": "O 82%"}, {"frequency_cm-1": 388, "symmetry": "B1u", "allowed_in": "infrared", "gruneisen_parameter": 0.88, "slope_cm-1_per_GPa": 2.5, "kinetic_energy_and_motion": "O 72%, Ru 25%"}, {"frequency_cm-1": 395, "symmetry": "B2g", "allowed_in": "Raman", "gruneisen_parameter": 0.91, "slope_cm-1_per_GPa": 2.6, "kinetic_energy_and_motion": "O 96%"}, {"frequency_cm-1": 400, "symmetry": "B1g", "allowed_in": "Raman", "gruneisen_parameter": 0.8, "slope_cm-1_per_GPa": 2.4, "kinetic_energy_and_motion": "O 98%"}, {"frequency_cm-1": 400, "symmetry": "Ag", "allowed_in": "Raman", "gruneisen_parameter": 0.93, "slope_cm-1_per_GPa": 2.8, "kinetic_energy_and_motion": "O 92%"}, {"frequency_cm-1": 401, "symmetry": "B3u", "allowed_in": "infrared", "gruneisen_parameter": 0.88, "slope_cm-1_per_GPa": 2.6, "kinetic_energy_and_motion": "O 70%, Ru 22%"}, {"frequency_cm-1": 409, "symmetry": "B3g", "allowed_in": "Raman", "gruneisen_parameter": 0.75, "slope_cm-1_per_GPa": 2.2, "kinetic_energy_and_motion": "O 96%"}, {"frequency_cm-1": 468, "symmetry": "B1g", "allowed_in": "Raman", "gruneisen_parameter": 1.17, "slope_cm-1_per_GPa": 4.0, "kinetic_energy_and_motion": "O 96%"}, {"frequency_cm-1": 469, "symmetry": "B2g", "allowed_in": "Raman", "gruneisen_parameter": 1.18, "slope_cm-1_per_GPa": 4.1, "kinetic_energy_and_motion": "O 96%"}, {"frequency_cm-1": 478, "symmetry": "B3u", "allowed_in": "infrared", "gruneisen_parameter": 1.0, "slope_cm-1_per_GPa": 3.5, "kinetic_energy_and_motion": "O 86%"}, {"frequency_cm-1": 481, "symmetry": "Au", "allowed_in": "neither Raman nor infrared", "gruneisen_parameter": 1.05, "slope_cm-1_per_GPa": 3.7, "kinetic_energy_and_motion": "O 88%"}, {"frequency_cm-1": 483, "symmetry": "B2u", "allowed_in": "infrared", "gruneisen_parameter": 1.41, "slope_cm-1_per_GPa": 5.0, "kinetic_energy_and_motion": "O 96%; stretches Ru–O"}, {"frequency_cm-1": 486, "symmetry": "B1u", "allowed_in": "infrared", "gruneisen_parameter": 1.43, "slope_cm-1_per_GPa": 5.1, "kinetic_energy_and_motion": "O 97%; stretches Ru–O"}, {"frequency_cm-1": 509, "symmetry": "B1u", "allowed_in": "infrared", "gruneisen_parameter": 1.24, "slope_cm-1_per_GPa": 4.7, "kinetic_energy_and_motion": "O 80%, Ru 16%; stretches Ru–O"}, {"frequency_cm-1": 512, "symmetry": "Au", "allowed_in": "neither Raman nor infrared", "gruneisen_parameter": 1.21, "slope_cm-1_per_GPa": 4.5, "kinetic_energy_and_motion": "O 85%; stretches Ru–O"}, {"frequency_cm-1": 528, "symmetry": "B2g", "allowed_in": "Raman", "gruneisen_parameter": 1.5, "slope_cm-1_per_GPa": 5.8, "kinetic_energy_and_motion": "O 99%; stretches Ru–O"}, {"frequency_cm-1": 530, "symmetry": "B3u", "allowed_in": "infrared", "gruneisen_parameter": 2.42, "slope_cm-1_per_GPa": 9.5, "kinetic_energy_and_motion": "O 89%; stretches Ru–O"}, {"frequency_cm-1": 531, "symmetry": "Au", "allowed_in": "neither Raman nor infrared", "gruneisen_parameter": 2.42, "slope_cm-1_per_GPa": 9.5, "kinetic_energy_and_motion": "O 90%; stretches Ru–O"}, {"frequency_cm-1": 532, "symmetry": "B2u", "allowed_in": "infrared", "gruneisen_parameter": 2.34, "slope_cm-1_per_GPa": 9.2, "kinetic_energy_and_motion": "O 88%; stretches Ru–O"}, {"frequency_cm-1": 535, "symmetry": "B1u", "allowed_in": "infrared", "gruneisen_parameter": 2.2, "slope_cm-1_per_GPa": 8.7, "kinetic_energy_and_motion": "O 90%; stretches Ru–O"}, {"frequency_cm-1": 544, "symmetry": "B1g", "allowed_in": "Raman", "gruneisen_parameter": 1.6, "slope_cm-1_per_GPa": 6.4, "kinetic_energy_and_motion": "O 100%; stretches Ru–O"}, {"frequency_cm-1": 544, "symmetry": "B3u", "allowed_in": "infrared", "gruneisen_parameter": 1.23, "slope_cm-1_per_GPa": 4.9, "kinetic_energy_and_motion": "O 87%; stretches Ru–O"}, {"frequency_cm-1": 608, "symmetry": "Ag", "allowed_in": "Raman", "gruneisen_parameter": 2.01, "slope_cm-1_per_GPa": 9.0, "kinetic_energy_and_motion": "O 100%; stretches Ru–O"}, {"frequency_cm-1": 608, "symmetry": "B3g", "allowed_in": "Raman", "gruneisen_parameter": 2.03, "slope_cm-1_per_GPa": 9.1, "kinetic_energy_and_motion": "O 100%; stretches Ru–O"}, {"frequency_cm-1": 630, "symmetry": "Ag", "allowed_in": "Raman", "gruneisen_parameter": 0.87, "slope_cm-1_per_GPa": 4.0, "kinetic_energy_and_motion": "O 99%; stretches Ru–O"}, {"frequency_cm-1": 640, "symmetry": "B2g", "allowed_in": "Raman", "gruneisen_parameter": 1.44, "slope_cm-1_per_GPa": 6.8, "kinetic_energy_and_motion": "O 100%; stretches Ru–O"}, {"frequency_cm-1": 642, "symmetry": "B1g", "allowed_in": "Raman", "gruneisen_parameter": 1.4, "slope_cm-1_per_GPa": 6.6, "kinetic_energy_and_motion": "O 100%; stretches Ru–O"}, {"frequency_cm-1": 664, "symmetry": "B2u", "allowed_in": "infrared", "gruneisen_parameter": 0.77, "slope_cm-1_per_GPa": 3.8, "kinetic_energy_and_motion": "O 81%, Ru 17%; stretches Ru–O"}, {"frequency_cm-1": 677, "symmetry": "B3g", "allowed_in": "Raman", "gruneisen_parameter": 0.9, "slope_cm-1_per_GPa": 4.5, "kinetic_energy_and_motion": "O 92%; stretches Ru–O"}], "bulk_modulus_GPa": 136, "percent_change_of_axes_for_1_percent_of_volume": {"a": 0.58, "b": 0.21, "c": 0.21}}, "structure": {"cell": {"a": 5.355, "b": 5.73, "c": 11.631}, "sites": [["Ca", "8c", -0.0004, 0.0677, 0.3532], ["Ru", "4a", 0, 0, 0], ["O", "8c", 0.0754, 0.0247, 0.8357], ["O", "8c", 0.1897, 0.1965, 0.5295]], "relaxed_in": "r²SCAN", "starting_structure": "a measured one from the Crystallography Open Database"}, "ground_state": {"method": "r²SCAN", "program": "dft", "energy_above_hull_meV_per_atom": 21, "magnetic_order": "antiferromagnetic"}, "notes_on_the_results": {"notes": ["A separate calculation of its harmonic spectrum, by frozen waves, found no imaginary mode at its own wavevectors.", "The remaining notes are on the crystal's structure and ground state.", "Without a U, the gap in r²SCAN of a compound with moments on an open d shell can be several times too narrow.", "The ground state leaves out spin–orbit coupling, which is strong on Ru, and can change or remove the moments, and with them the order and any gap."]}, "run_times": {"this_property": ["r²SCAN relaxation in a fixed cell, 6 runs (28 atoms, 120 k-points, spin-polarised): from 47 s (2 steps) to 1.7 min (5 steps) on 16 vCPUs (AMD EPYC), summing to 7.6 min.", "r²SCAN finite-difference Γ-point phonons with their ground state, 3 runs (28 atoms, 120 k-points, spin-polarised): 56 to 59 min each on 16 vCPUs (AMD EPYC), summing to 2.9 h.", "Together these used 48 vCPU-hours."]}}